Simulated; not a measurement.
{"formula": "K2Na2Sm4Nb2O13", "space_group": "C2/c", "property": "refractive index and optical absorption", "method": {"name": "r²SCAN by independent particles, moved to HSE06's gap, without excitons, local fields, phonons or spin–orbit coupling", "program": "our DFT code", "known_error": "We have no test with 4f electrons held in the core, and in our tests on 54 other crystals with direct gaps over 1.2 eV, it missed the refractive index measured below the gap by 3% on average."}, "notes": ["The 4f electrons of Sm are held in the core, so every transition from or to them is missing, and the real crystal can absorb light below these onsets.", "The onsets share the error of HSE06's gap. In our tests on 35 oxides of early transition metals to which it gave over 4 eV, HSE06's gap was always wider than the measured one, mostly an edge of absorption, by 1.0 eV on average.", "The remaining notes are on the crystal's structure and ground state.", "Sm is calculated as trivalent, with its 4f electrons held in the core, so their moment and levels are left out. Its PAW file is pslibrary's, regenerated with an added f projector that was set by agreement with VASP.", "Sm's empty 4f level may really lie below the conduction band, and narrow the gap.", "The gap in r²SCAN is usually too narrow, unless a real 4f level lies inside it."], "values": {"refractive_index_at_long_wavelengths": 1.88, "electronic_permittivity": 3.55, "refractive_index_at_589_nm": 1.92, "refractive_index_at_589_nm_by_polarisation": {"at 51° from c": 1.91, "at 25° from a": 1.92, "along b": 1.92}, "birefringence_at_long_wavelengths": 0.013, "birefringence_at_589_nm": 0.015, "abbe_number": 39, "onset_of_direct_absorption_at_1_per_μm_eV": 5.53, "onset_above_band_gap_eV": 0.01, "onset_of_direct_absorption_at_10_per_μm_eV": 5.78, "direct_absorption_at_589_nm_per_μm": 0, "efficiency_of_an_ideal_solar_cell_0.5_μm_thick_by_direct_absorption_percent": 0.0}, "structure": {"cell": {"a": 24.155, "b": 5.67, "c": 11.223, "beta": 116.48}, "sites": [["K", "8f", 0.2492, 0.0527, 0.1329], ["Na", "8f", 0.159, 0.4627, 0.5232], ["Sm", "8f", 0.0632, 0.0461, 0.9503], ["Sm", "8f", 0.0631, 0.4627, 0.6727], ["Nb", "8f", 0.1515, 0.0337, 0.2833], ["O", "4e", 0, 0.7423, 0.25], ["O", "8f", 0.0011, 0.2514, 0.4759], ["O", "8f", 0.1019, 0.2304, 0.3411], ["O", "8f", 0.1308, 0.1917, 0.639], ["O", "8f", 0.1324, 0.2721, 0.1403], ["O", "8f", 0.1352, 0.2259, 0.8771], ["O", "8f", 0.2357, 0.0639, 0.3764]], "relaxed_in": "r²SCAN", "starting_structure": "a measured one from the Crystallography Open Database"}, "ground_state": {"method": "r²SCAN", "program": "our DFT code", "energy_above_hull_meV_per_atom": 0, "magnetic_order_without_4f_moments": "none"}, "notes_on_the_results": {"notes": ["Every transition is moved up by 1.08 eV, which makes the least direct gap 5.53 eV, as in HSE06. That is also its band gap.", "The transition across r²SCAN's least direct gap, at Γ, is weak: its Kane energy 2|p|²/m is 0.20 eV, as a mean over polarisations. The first transition at that point whose mean Kane energy is 1 eV or more lies 0.56 eV higher.", "Some polarisation reaches 1 per μm at 5.53 eV, and at 5.73 eV all of them do, a spread of 0.21 eV. The first polarisation lies along b and the last nearly perpendicular to the bc plane, 90° apart.", "Up to 13 eV, the mean ε₂, smoothed by 0.1 eV, has peaks of 4.7 at 7.9 eV and 5.1 at 10.3 eV."]}, "run_times": {"this_property": ["Our DFT code, HSE06 single point with band energies (46 atoms, 10 k-points, bands at 4 k-points): 4.3 min on 32 vCPUs (AMD EPYC).", "Our DFT code, r²SCAN single point with independent-particle optics (46 atoms, 24 k-points, 12-point k-mesh for the optics, 388 bands, k·p interpolation between the k-points): 80 s on 16 vCPUs (AMD EPYC).", "Our DFT code, r²SCAN single point with independent-particle optics (46 atoms, 24 k-points, 1 k-point for the optics, 141 empty bands): 34 s on 16 vCPUs (AMD EPYC).", "Together these used 2.8 vCPU-hours."]}}